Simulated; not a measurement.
{"series": "Core levels after adsorption of HfCp(NMe2)3 on the close-packed faces of bare metals", "what_changes": "the metal", "about": "These values are gathered from the members' own records, and the series may have further members that aren't given here. A pair of members is compared in the methods that have both. The methods disagree on it if two put it in opposite orders, each by more than any stated margin, and it's otherwise too close to tell if one is within that margin. Signs are counted likewise. A percentage is null where the mean size is within the margin. Agreement between methods doesn't show that they're right.", "quantities": [{"quantity": "Hf 4f7/2 binding energy from the Fermi level, in eV", "methods_and_checks": ["Plane-wave PAW DFT in VASP 6.6.1, as the difference of total energies with and without a core hole, corrected on a surface for the hole's periodic images. Each functional takes the same structure, which r²SCAN+rVV10 in our DFT code relaxed, mostly from a learned potential's proposal. Each element's binding energies are tied to one measured line, so the functionals' agreement on their size shows little, and it's their changes between members that test them. The runs have a frozen core, and on our test molecules r²SCAN's 2p shifts of Al, Si, P and S were on average 6 to 7% larger than all-electron PySCF's, by up to 0.6 eV, and some metals' were off by as large a share or more. A small shift whose initial- and final-state parts nearly cancel can be off by a larger one. A member with unlike atoms of an element gives the sort that its note names. Unless the quantity names an element, that atom can be of another element from one member to the next, as the one that binds comes first. Outside metals each face has its own zero, its vacuum level, so a change of binding energy between faces includes that of their potentials, and spectra wouldn't show it as it stands. Members can differ in their site and coverage, and their own records have the known errors."], "members": [{"member": "bare Al(111)", "note": "4f7/2 of Hf in HfCp(NMe2)3, bonded to 3 N and 5 C; its own record has a doubt; its sort is unchecked against measurements. With a hole in every cell the work function is under 2 eV, so the species probably draws too many electrons.", "r²SCAN": 16.55, "RPBE": 16.36, "PBEsol": 16.2}, {"member": "bare Cu(111)", "note": "4f7/2 of Hf in HfCp(NMe2)3, bonded to 3 N and 5 C; its sort is unchecked against measurements", "r²SCAN": 16.2, "RPBE": 16.05, "PBEsol": 15.89}, {"member": "bare Mo(110)", "note": "4f7/2 of Hf in HfCp(NMe2)3, bonded to 3 N and C, and to 3 Mo of the surface; its own record has a doubt; its sort is unchecked against measurements", "r²SCAN": 15.09, "RPBE": 15.0, "PBEsol": 14.89}, {"member": "bare Ru(0001)", "note": "4f7/2 of Hf in HfCp(NMe2)3, bonded to H, 3 N and C, and to 2 Ru of the surface; its own record has a doubt; its sort is unchecked against measurements", "r²SCAN": 15.18, "RPBE": 15.06, "PBEsol": 14.94}, {"member": "bare Rh(111)", "note": "4f7/2 of Hf in HfCp(NMe2)3, bonded to 3 N, H and C, and to 3 Rh of the surface; its own record has a doubt; its sort is unchecked against measurements", "r²SCAN": 15.35, "RPBE": 15.21}, {"member": "bare Pd(111)", "note": "4f7/2 of Hf in HfCp(NMe2)3, bonded to 3 N and 5 C; its own record has a doubt; its sort is unchecked against measurements", "r²SCAN": 16.05, "RPBE": 15.88, "PBEsol": 15.74}, {"member": "bare Ta(110)", "note": "4f7/2 of Hf in HfCp(NMe2)3, bonded to 3 N, H and C, and to Ta of the surface; its own record has a doubt; its sort is unchecked against measurements", "r²SCAN": 15.04, "RPBE": 14.95, "PBEsol": 14.86}, {"member": "bare W(110)", "note": "4f7/2 of Hf in HfCp(NMe2)3, bonded to 3 N and C, and to 3 W of the surface; its own record has a doubt; its sort is unchecked against measurements", "r²SCAN": 14.99, "RPBE": 14.91, "PBEsol": 14.81}, {"member": "bare Ir(111)", "note": "4f7/2 of Hf in HfCp(NMe2)3, bonded to 3 N and C, and to 2 Ir of the surface; its own record has a doubt; its sort is unchecked against measurements", "r²SCAN": 15.18, "RPBE": 15.09, "PBEsol": 14.99}, {"member": "bare Pt(111)", "note": "4f7/2 of Hf in HfCp(NMe2)3, bonded to 3 N and 5 C; its sort is unchecked against measurements", "r²SCAN": 16.19, "RPBE": 16.02, "PBEsol": 15.87}], "agreement": {"margin": 0.1, "all methods": {"on_each_member's_sign": {"agree": 10, "disagree": 0}, "on_each_pair's_order": {"agree": 37, "disagree": 0, "too_close_to_tell": 8}}, "RPBE against r²SCAN": {"on_each_member's_sign": {"agree": 10, "disagree": 0}, "on_each_pair's_order": {"agree": 38, "disagree": 0, "too_close_to_tell": 7}, "mean_difference": -0.129, "mean_absolute_difference_as_percent_of_the_mean_size": 0.8, "mean_absolute_difference_in_changes_between_members_as_percent_of_their_mean_size": 7.1}, "PBEsol against r²SCAN": {"on_each_member's_sign": {"agree": 9, "disagree": 0}, "on_each_pair's_order": {"agree": 28, "disagree": 0, "too_close_to_tell": 8}, "mean_difference": -0.253, "mean_absolute_difference_as_percent_of_the_mean_size": 1.6, "mean_absolute_difference_in_changes_between_members_as_percent_of_their_mean_size": 11.3}}}, {"quantity": "shift from free HfCp(NMe2)3's Hf bonded to 3 N and 5 C, in eV", "methods_and_checks": ["Plane-wave PAW DFT in VASP 6.6.1, as the difference of total energies with and without a core hole, corrected on a surface for the hole's periodic images. Each functional takes the same structure, which r²SCAN+rVV10 in our DFT code relaxed, mostly from a learned potential's proposal. Each element's binding energies are tied to one measured line, so the functionals' agreement on their size shows little, and it's their changes between members that test them. The runs have a frozen core, and on our test molecules r²SCAN's 2p shifts of Al, Si, P and S were on average 6 to 7% larger than all-electron PySCF's, by up to 0.6 eV, and some metals' were off by as large a share or more. A small shift whose initial- and final-state parts nearly cancel can be off by a larger one. A member with unlike atoms of an element gives the sort that its note names. Unless the quantity names an element, that atom can be of another element from one member to the next, as the one that binds comes first. Outside metals each face has its own zero, its vacuum level, so a change of binding energy between faces includes that of their potentials, and spectra wouldn't show it as it stands. Members can differ in their site and coverage, and their own records have the known errors."], "members": [{"member": "bare Al(111)", "note": "4f7/2 of Hf in HfCp(NMe2)3, bonded to 3 N and 5 C; counted from free HfCp(NMe2)3's Hf bonded to 3 N and 5 C; its own record has a doubt; its sort is unchecked against measurements. With a hole in every cell the work function is under 2 eV, so the species probably draws too many electrons.", "r²SCAN": 0.17, "RPBE": 0.09, "PBEsol": 0.13}, {"member": "bare Cu(111)", "note": "4f7/2 of Hf in HfCp(NMe2)3, bonded to 3 N and 5 C; counted from free HfCp(NMe2)3's Hf bonded to 3 N and 5 C; its sort is unchecked against measurements", "r²SCAN": 0.61, "RPBE": 0.43, "PBEsol": 0.64}, {"member": "bare Mo(110)", "note": "4f7/2 of Hf in HfCp(NMe2)3, bonded to 3 N and C, and to 3 Mo of the surface; counted from free HfCp(NMe2)3's Hf bonded to 3 N and 5 C; its own record has a doubt; its sort is unchecked against measurements", "r²SCAN": -0.72, "RPBE": -0.79, "PBEsol": -0.54}, {"member": "bare Ru(0001)", "note": "4f7/2 of Hf in HfCp(NMe2)3, bonded to H, 3 N and C, and to 2 Ru of the surface; counted from free HfCp(NMe2)3's Hf bonded to 3 N and 5 C; its own record has a doubt; its sort is unchecked against measurements", "r²SCAN": -0.22, "RPBE": -0.31, "PBEsol": -0.05}, {"member": "bare Rh(111)", "note": "4f7/2 of Hf in HfCp(NMe2)3, bonded to 3 N, H and C, and to 3 Rh of the surface; counted from free HfCp(NMe2)3's Hf bonded to 3 N and 5 C; its own record has a doubt; its sort is unchecked against measurements", "r²SCAN": 0.04, "RPBE": -0.05}, {"member": "bare Pd(111)", "note": "4f7/2 of Hf in HfCp(NMe2)3, bonded to 3 N and 5 C; counted from free HfCp(NMe2)3's Hf bonded to 3 N and 5 C; its own record has a doubt; its sort is unchecked against measurements", "r²SCAN": 0.88, "RPBE": 0.72, "PBEsol": 0.97}, {"member": "bare Ta(110)", "note": "4f7/2 of Hf in HfCp(NMe2)3, bonded to 3 N, H and C, and to Ta of the surface; counted from free HfCp(NMe2)3's Hf bonded to 3 N and 5 C; its own record has a doubt; its sort is unchecked against measurements", "r²SCAN": -0.52, "RPBE": -0.62, "PBEsol": -0.43}, {"member": "bare W(110)", "note": "4f7/2 of Hf in HfCp(NMe2)3, bonded to 3 N and C, and to 3 W of the surface; counted from free HfCp(NMe2)3's Hf bonded to 3 N and 5 C; its own record has a doubt; its sort is unchecked against measurements", "r²SCAN": -0.54, "RPBE": -0.64, "PBEsol": -0.44}, {"member": "bare Ir(111)", "note": "4f7/2 of Hf in HfCp(NMe2)3, bonded to 3 N and C, and to 2 Ir of the surface; counted from free HfCp(NMe2)3's Hf bonded to 3 N and 5 C; its own record has a doubt; its sort is unchecked against measurements", "r²SCAN": 0.3, "RPBE": 0.21, "PBEsol": 0.47}, {"member": "bare Pt(111)", "note": "4f7/2 of Hf in HfCp(NMe2)3, bonded to 3 N and 5 C; counted from free HfCp(NMe2)3's Hf bonded to 3 N and 5 C; its sort is unchecked against measurements", "r²SCAN": 1.53, "RPBE": 1.31, "PBEsol": 1.54}], "agreement": {"margin": 0.1, "all methods": {"on_each_member's_sign": {"agree": 7, "disagree": 0, "too_close_to_tell": 3}, "on_each_pair's_order": {"agree": 43, "disagree": 0, "too_close_to_tell": 2}}, "RPBE against r²SCAN": {"on_each_member's_sign": {"agree": 8, "disagree": 0, "too_close_to_tell": 2}, "on_each_pair's_order": {"agree": 44, "disagree": 0, "too_close_to_tell": 1}, "mean_difference": -0.118, "mean_absolute_difference_as_percent_of_the_mean_size": 21.3, "mean_absolute_difference_in_changes_between_members_as_percent_of_their_mean_size": 6.5}, "PBEsol against r²SCAN": {"on_each_member's_sign": {"agree": 8, "disagree": 0, "too_close_to_tell": 1}, "on_each_pair's_order": {"agree": 34, "disagree": 0, "too_close_to_tell": 2}, "mean_difference": 0.0889, "mean_absolute_difference_as_percent_of_the_mean_size": 16.0, "mean_absolute_difference_in_changes_between_members_as_percent_of_their_mean_size": 10.3}}}, {"quantity": "N 1s binding energy from the Fermi level, in eV", "methods_and_checks": ["Plane-wave PAW DFT in VASP 6.6.1, as the difference of total energies with and without a core hole, corrected on a surface for the hole's periodic images. Each functional takes the same structure, which r²SCAN+rVV10 in our DFT code relaxed, mostly from a learned potential's proposal. Each element's binding energies are tied to one measured line, so the functionals' agreement on their size shows little, and it's their changes between members that test them. The runs have a frozen core, and on our test molecules r²SCAN's 2p shifts of Al, Si, P and S were on average 6 to 7% larger than all-electron PySCF's, by up to 0.6 eV, and some metals' were off by as large a share or more. A small shift whose initial- and final-state parts nearly cancel can be off by a larger one. A member with unlike atoms of an element gives the sort that its note names. Unless the quantity names an element, that atom can be of another element from one member to the next, as the one that binds comes first. Outside metals each face has its own zero, its vacuum level, so a change of binding energy between faces includes that of their potentials, and spectra wouldn't show it as it stands. Members can differ in their site and coverage, and their own records have the known errors."], "members": [{"member": "bare Al(111)", "note": "1s of N in HfCp(NMe2)3, bonded to 2 C and Hf, and to Al of the surface; its own record has a doubt; its sort is unchecked against measurements. With a hole in every cell the work function is under 2 eV, so the species probably draws too many electrons.", "r²SCAN": 399.4, "RPBE": 399.35, "PBEsol": 399.47}, {"member": "bare Cu(111)", "note": "1s of N in HfCp(NMe2)3, bonded to 2 C and Hf, and to Cu of the surface; its sort is unchecked against measurements", "r²SCAN": 398.55, "RPBE": 398.58, "PBEsol": 398.68}, {"member": "bare Mo(110)", "note": "1s of N in HfCp(NMe2)3, bonded to 2 C and Hf, and to Mo of the surface; its own record has a doubt; its sort is unchecked against measurements", "r²SCAN": 398.49, "RPBE": 398.51, "PBEsol": 398.65}, {"member": "bare Ru(0001)", "note": "1s of N in HfCp(NMe2)3, bonded to 2 C and Hf, and to Ru of the surface; its own record has a doubt; its sort is unchecked against measurements", "r²SCAN": 398.71, "RPBE": 398.72, "PBEsol": 398.85}, {"member": "bare Rh(111)", "note": "1s of N in HfCp(NMe2)3, bonded to 2 C and Hf, and to Rh of the surface; its own record has a doubt; its sort is unchecked against measurements", "r²SCAN": 398.64, "RPBE": 398.65}, {"member": "bare Pd(111)", "note": "1s of N in HfCp(NMe2)3, bonded to 2 C and Hf, and to Pd of the surface; its own record has a doubt; its sort is unchecked against measurements", "r²SCAN": 398.48, "RPBE": 398.5, "PBEsol": 398.64}, {"member": "bare Ta(110)", "note": "1s of N in HfCp(NMe2)3, bonded to 2 C and Hf, and to Ta of the surface; its own record has a doubt; its sort is unchecked against measurements", "r²SCAN": 398.73, "RPBE": 398.75, "PBEsol": 398.88}, {"member": "bare W(110)", "note": "1s of N in HfCp(NMe2)3, bonded to 2 C and Hf, and to W of the surface; its own record has a doubt; its sort is unchecked against measurements", "r²SCAN": 398.47, "RPBE": 398.52, "PBEsol": 398.67}, {"member": "bare Ir(111)", "note": "1s of N in HfCp(NMe2)3, bonded to 2 C and Hf, and to Ir of the surface; its own record has a doubt; its sort is unchecked against measurements", "r²SCAN": 398.19, "RPBE": 398.26, "PBEsol": 398.41}, {"member": "bare Pt(111)", "note": "1s of N in HfCp(NMe2)3, bonded to 2 C and Hf, and to Pt of the surface; its sort is unchecked against measurements", "r²SCAN": 398.76, "RPBE": 398.79, "PBEsol": 398.92}], "agreement": {"margin": 0.1, "all methods": {"on_each_member's_sign": {"agree": 10, "disagree": 0}, "on_each_pair's_order": {"agree": 33, "disagree": 0, "too_close_to_tell": 12}}, "RPBE against r²SCAN": {"on_each_member's_sign": {"agree": 10, "disagree": 0}, "on_each_pair's_order": {"agree": 33, "disagree": 0, "too_close_to_tell": 12}, "mean_difference": 0.021, "mean_absolute_difference_as_percent_of_the_mean_size": 0.0, "mean_absolute_difference_in_changes_between_members_as_percent_of_their_mean_size": 10.0}, "PBEsol against r²SCAN": {"on_each_member's_sign": {"agree": 9, "disagree": 0}, "on_each_pair's_order": {"agree": 27, "disagree": 0, "too_close_to_tell": 9}, "mean_difference": 0.154, "mean_absolute_difference_as_percent_of_the_mean_size": 0.0, "mean_absolute_difference_in_changes_between_members_as_percent_of_their_mean_size": 13.4}}}, {"quantity": "shift from free HfCp(NMe2)3's N bonded to 2 C and Hf, in eV", "methods_and_checks": ["Plane-wave PAW DFT in VASP 6.6.1, as the difference of total energies with and without a core hole, corrected on a surface for the hole's periodic images. Each functional takes the same structure, which r²SCAN+rVV10 in our DFT code relaxed, mostly from a learned potential's proposal. Each element's binding energies are tied to one measured line, so the functionals' agreement on their size shows little, and it's their changes between members that test them. The runs have a frozen core, and on our test molecules r²SCAN's 2p shifts of Al, Si, P and S were on average 6 to 7% larger than all-electron PySCF's, by up to 0.6 eV, and some metals' were off by as large a share or more. A small shift whose initial- and final-state parts nearly cancel can be off by a larger one. A member with unlike atoms of an element gives the sort that its note names. Unless the quantity names an element, that atom can be of another element from one member to the next, as the one that binds comes first. Outside metals each face has its own zero, its vacuum level, so a change of binding energy between faces includes that of their potentials, and spectra wouldn't show it as it stands. Members can differ in their site and coverage, and their own records have the known errors."], "members": [{"member": "bare Al(111)", "note": "1s of N in HfCp(NMe2)3, bonded to 2 C and Hf, and to Al of the surface; counted from free HfCp(NMe2)3's N bonded to 2 C and Hf (the mean of 3 such atoms, at 402.88 eV in r²SCAN, which lie from 402.71 to 402.98); its own record has a doubt; its sort is unchecked against measurements. With a hole in every cell the work function is under 2 eV, so the species probably draws too many electrons.", "RPBE": 0.49, "PBEsol": 0.49}, {"member": "bare Cu(111)", "note": "1s of N in HfCp(NMe2)3, bonded to 2 C and Hf, and to Cu of the surface; counted from free HfCp(NMe2)3's N bonded to 2 C and Hf (the mean of 3 such atoms, at 402.88 eV in r²SCAN, which lie from 402.71 to 402.98); its sort is unchecked against measurements", "r²SCAN": 0.52, "RPBE": 0.36, "PBEsol": 0.52}, {"member": "bare Mo(110)", "note": "1s of N in HfCp(NMe2)3, bonded to 2 C and Hf, and to Mo of the surface; counted from free HfCp(NMe2)3's N bonded to 2 C and Hf (the mean of 3 such atoms, at 402.88 eV in r²SCAN, which lie from 402.71 to 402.98); its own record has a doubt; its sort is unchecked against measurements", "RPBE": 0.13, "PBEsol": 0.31}, {"member": "bare Ru(0001)", "note": "1s of N in HfCp(NMe2)3, bonded to 2 C and Hf, and to Ru of the surface; counted from free HfCp(NMe2)3's N bonded to 2 C and Hf (the mean of 3 such atoms, at 402.88 eV in r²SCAN, which lie from 402.71 to 402.98); its own record has a doubt; its sort is unchecked against measurements", "r²SCAN": 0.88, "RPBE": 0.76, "PBEsol": 0.94}, {"member": "bare Rh(111)", "note": "1s of N in HfCp(NMe2)3, bonded to 2 C and Hf, and to Rh of the surface; counted from free HfCp(NMe2)3's N bonded to 2 C and Hf (the mean of 3 such atoms, at 402.88 eV in r²SCAN, which lie from 402.71 to 402.98); its own record has a doubt; its sort is unchecked against measurements", "r²SCAN": 0.9, "RPBE": 0.79}, {"member": "bare Pd(111)", "note": "1s of N in HfCp(NMe2)3, bonded to 2 C and Hf, and to Pd of the surface; counted from free HfCp(NMe2)3's N bonded to 2 C and Hf (the mean of 3 such atoms, at 402.88 eV in r²SCAN, which lie from 402.71 to 402.98); its own record has a doubt; its sort is unchecked against measurements", "r²SCAN": 0.89, "RPBE": 0.76, "PBEsol": 0.96}, {"member": "bare Ta(110)", "note": "1s of N in HfCp(NMe2)3, bonded to 2 C and Hf, and to Ta of the surface; counted from free HfCp(NMe2)3's N bonded to 2 C and Hf (the mean of 3 such atoms, at 402.88 eV in r²SCAN, which lie from 402.71 to 402.98); its own record has a doubt; its sort is unchecked against measurements", "r²SCAN": 0.74, "RPBE": 0.58, "PBEsol": 0.69}, {"member": "bare W(110)", "note": "1s of N in HfCp(NMe2)3, bonded to 2 C and Hf, and to W of the surface; counted from free HfCp(NMe2)3's N bonded to 2 C and Hf (the mean of 3 such atoms, at 402.88 eV in r²SCAN, which lie from 402.71 to 402.98); its own record has a doubt; its sort is unchecked against measurements", "r²SCAN": 0.51, "RPBE": 0.38, "PBEsol": 0.5}, {"member": "bare Ir(111)", "note": "1s of N in HfCp(NMe2)3, bonded to 2 C and Hf, and to Ir of the surface; counted from free HfCp(NMe2)3's N bonded to 2 C and Hf (the mean of 3 such atoms, at 402.88 eV in r²SCAN, which lie from 402.71 to 402.98); its own record has a doubt; its sort is unchecked against measurements", "r²SCAN": 0.88, "RPBE": 0.79, "PBEsol": 0.98}, {"member": "bare Pt(111)", "note": "1s of N in HfCp(NMe2)3, bonded to 2 C and Hf, and to Pt of the surface; counted from free HfCp(NMe2)3's N bonded to 2 C and Hf (the mean of 3 such atoms, at 402.88 eV in r²SCAN, which lie from 402.71 to 402.98); its sort is unchecked against measurements", "r²SCAN": 1.67, "RPBE": 1.49, "PBEsol": 1.68}]}, {"quantity": "C 1s binding energy from the Fermi level, in eV", "methods_and_checks": ["Plane-wave PAW DFT in VASP 6.6.1, as the difference of total energies with and without a core hole, corrected on a surface for the hole's periodic images. Each functional takes the same structure, which r²SCAN+rVV10 in our DFT code relaxed, mostly from a learned potential's proposal. Each element's binding energies are tied to one measured line, so the functionals' agreement on their size shows little, and it's their changes between members that test them. The runs have a frozen core, and on our test molecules r²SCAN's 2p shifts of Al, Si, P and S were on average 6 to 7% larger than all-electron PySCF's, by up to 0.6 eV, and some metals' were off by as large a share or more. A small shift whose initial- and final-state parts nearly cancel can be off by a larger one. A member with unlike atoms of an element gives the sort that its note names. Unless the quantity names an element, that atom can be of another element from one member to the next, as the one that binds comes first. Outside metals each face has its own zero, its vacuum level, so a change of binding energy between faces includes that of their potentials, and spectra wouldn't show it as it stands. Members can differ in their site and coverage, and their own records have the known errors."], "members": [{"member": "bare Al(111)", "note": "1s of C in HfCp(NMe2)3, bonded to 3 H and N; its own record has a doubt; its sort is unchecked against measurements. With a hole in every cell the work function is under 2 eV, so the species probably draws too many electrons.", "r²SCAN": 287.19, "RPBE": 286.97, "PBEsol": 287.03}, {"member": "bare Cu(111)", "note": "1s of C in HfCp(NMe2)3, bonded to 3 H and N; its sort is unchecked against measurements", "r²SCAN": 285.63, "RPBE": 285.59, "PBEsol": 285.51}, {"member": "bare Mo(110)", "note": "1s of C in HfCp(NMe2)3, bonded to H and 2 C, and to 2 Mo of the surface; its own record has a doubt; its sort is unchecked against measurements", "r²SCAN": 284.11, "RPBE": 284.16, "PBEsol": 284.28}, {"member": "bare Ru(0001)", "note": "1s of C in HfCp(NMe2)3, bonded to H and 2 C, and to 2 Ru of the surface; its own record has a doubt; its sort is unchecked against measurements", "r²SCAN": 284.37, "RPBE": 284.38, "PBEsol": 284.5}, {"member": "bare Rh(111)", "note": "1s of C in HfCp(NMe2)3, bonded to H and 2 C, and to Rh of the surface; its own record has a doubt; its sort is unchecked against measurements", "r²SCAN": 284.04, "RPBE": 284.09}, {"member": "bare Pd(111)", "note": "1s of C in HfCp(NMe2)3, bonded to 3 H and N; its own record has a doubt; its sort is unchecked against measurements", "r²SCAN": 285.36, "RPBE": 285.3, "PBEsol": 285.23}, {"member": "bare Ta(110)", "note": "1s of C in HfCp(NMe2)3, bonded to H and 2 C, and to 2 Ta of the surface; its own record has a doubt; its sort is unchecked against measurements", "r²SCAN": 284.02, "RPBE": 284.1, "PBEsol": 284.23}, {"member": "bare W(110)", "note": "1s of C in HfCp(NMe2)3, bonded to H and 2 C, and to 2 W of the surface; its own record has a doubt; its sort is unchecked against measurements", "r²SCAN": 284.16, "RPBE": 284.24, "PBEsol": 284.36}, {"member": "bare Ir(111)", "note": "1s of C in HfCp(NMe2)3, bonded to H and 2 C, and to Ir of the surface; its own record has a doubt; its sort is unchecked against measurements", "r²SCAN": 283.61, "RPBE": 283.71, "PBEsol": 283.81}, {"member": "bare Pt(111)", "note": "1s of C in HfCp(NMe2)3, bonded to 3 H and N; its sort is unchecked against measurements", "r²SCAN": 285.19, "RPBE": 285.17, "PBEsol": 285.11}]}, {"quantity": "shift from free HfCp(NMe2)3's C bonded to 3 H and N, in eV", "methods_and_checks": ["Plane-wave PAW DFT in VASP 6.6.1, as the difference of total energies with and without a core hole, corrected on a surface for the hole's periodic images. Each functional takes the same structure, which r²SCAN+rVV10 in our DFT code relaxed, mostly from a learned potential's proposal. Each element's binding energies are tied to one measured line, so the functionals' agreement on their size shows little, and it's their changes between members that test them. The runs have a frozen core, and on our test molecules r²SCAN's 2p shifts of Al, Si, P and S were on average 6 to 7% larger than all-electron PySCF's, by up to 0.6 eV, and some metals' were off by as large a share or more. A small shift whose initial- and final-state parts nearly cancel can be off by a larger one. A member with unlike atoms of an element gives the sort that its note names. Unless the quantity names an element, that atom can be of another element from one member to the next, as the one that binds comes first. Outside metals each face has its own zero, its vacuum level, so a change of binding energy between faces includes that of their potentials, and spectra wouldn't show it as it stands. Members can differ in their site and coverage, and their own records have the known errors."], "members": [{"member": "bare Al(111)", "note": "1s of C in HfCp(NMe2)3, bonded to 3 H and N; counted from free HfCp(NMe2)3's C bonded to 3 H and N; its own record has a doubt; its sort is unchecked against measurements. With a hole in every cell the work function is under 2 eV, so the species probably draws too many electrons.", "r²SCAN": 0.51, "RPBE": 0.27, "PBEsol": 0.4}, {"member": "bare Cu(111)", "note": "1s of C in HfCp(NMe2)3, bonded to 3 H and N; counted from free HfCp(NMe2)3's C bonded to 3 H and N; its sort is unchecked against measurements", "r²SCAN": -0.27, "RPBE": -0.47, "PBEsol": -0.3}, {"member": "bare Mo(110)", "note": "1s of C in HfCp(NMe2)3, bonded to 3 H and N; counted from free HfCp(NMe2)3's C bonded to 3 H and N; its own record has a doubt; its sort is unchecked against measurements. With a hole in every cell the work function is under 2 eV, so the species probably draws too many electrons.", "r²SCAN": -0.04, "RPBE": -0.13, "PBEsol": 0.05}, {"member": "bare Ru(0001)", "note": "1s of C in HfCp(NMe2)3, bonded to 3 H and N; counted from free HfCp(NMe2)3's C bonded to 3 H and N; its own record has a doubt; its sort is unchecked against measurements", "r²SCAN": 0.02, "RPBE": -0.14, "PBEsol": 0.04}, {"member": "bare Rh(111)", "note": "1s of C in HfCp(NMe2)3, bonded to 3 H and N; counted from free HfCp(NMe2)3's C bonded to 3 H and N; its own record has a doubt; its sort is unchecked against measurements", "r²SCAN": -0.12, "RPBE": -0.27}, {"member": "bare Pd(111)", "note": "1s of C in HfCp(NMe2)3, bonded to 3 H and N; counted from free HfCp(NMe2)3's C bonded to 3 H and N; its own record has a doubt; its sort is unchecked against measurements", "r²SCAN": -0.12, "RPBE": -0.29, "PBEsol": -0.1}, {"member": "bare Ta(110)", "note": "1s of C in HfCp(NMe2)3, bonded to 3 H and N; counted from free HfCp(NMe2)3's C bonded to 3 H and N; its own record has a doubt; its sort is unchecked against measurements", "r²SCAN": -0.21, "RPBE": -0.41, "PBEsol": -0.29}, {"member": "bare W(110)", "note": "1s of C in HfCp(NMe2)3, bonded to 3 H and N; counted from free HfCp(NMe2)3's C bonded to 3 H and N; its own record has a doubt; its sort is unchecked against measurements. With a hole in every cell the work function is under 2 eV, so the species probably draws too many electrons.", "r²SCAN": 0.09, "RPBE": -0.02, "PBEsol": 0.11}, {"member": "bare Ir(111)", "note": "1s of C in HfCp(NMe2)3, bonded to 3 H and N; counted from free HfCp(NMe2)3's C bonded to 3 H and N; its own record has a doubt; its sort is unchecked against measurements", "r²SCAN": -0.26, "RPBE": -0.38, "PBEsol": -0.19}, {"member": "bare Pt(111)", "note": "1s of C in HfCp(NMe2)3, bonded to 3 H and N; counted from free HfCp(NMe2)3's C bonded to 3 H and N; its sort is unchecked against measurements", "r²SCAN": 0.23, "RPBE": 0.03, "PBEsol": 0.21}], "agreement": {"margin": 0.1, "all methods": {"on_each_member's_sign": {"agree": 5, "disagree": 0, "too_close_to_tell": 5}, "on_each_pair's_order": {"agree": 32, "disagree": 0, "too_close_to_tell": 13}}, "RPBE against r²SCAN": {"on_each_member's_sign": {"agree": 6, "disagree": 0, "too_close_to_tell": 4}, "on_each_pair's_order": {"agree": 33, "disagree": 0, "too_close_to_tell": 12}, "mean_difference": -0.164, "mean_absolute_difference_as_percent_of_the_mean_size": 87.7, "mean_absolute_difference_in_changes_between_members_as_percent_of_their_mean_size": 20.4}, "PBEsol against r²SCAN": {"on_each_member's_sign": {"agree": 5, "disagree": 0, "too_close_to_tell": 4}, "on_each_pair's_order": {"agree": 26, "disagree": 0, "too_close_to_tell": 10}, "mean_difference": -0.00222, "mean_absolute_difference_as_percent_of_the_mean_size": 26.3, "mean_absolute_difference_in_changes_between_members_as_percent_of_their_mean_size": 26.1}}}, {"quantity": "shift from free HfCp(NMe2)3's C bonded to H, 2 C and Hf, in eV", "methods_and_checks": ["Plane-wave PAW DFT in VASP 6.6.1, as the difference of total energies with and without a core hole, corrected on a surface for the hole's periodic images. Each functional takes the same structure, which r²SCAN+rVV10 in our DFT code relaxed, mostly from a learned potential's proposal. Each element's binding energies are tied to one measured line, so the functionals' agreement on their size shows little, and it's their changes between members that test them. The runs have a frozen core, and on our test molecules r²SCAN's 2p shifts of Al, Si, P and S were on average 6 to 7% larger than all-electron PySCF's, by up to 0.6 eV, and some metals' were off by as large a share or more. A small shift whose initial- and final-state parts nearly cancel can be off by a larger one. A member with unlike atoms of an element gives the sort that its note names. Unless the quantity names an element, that atom can be of another element from one member to the next, as the one that binds comes first. Outside metals each face has its own zero, its vacuum level, so a change of binding energy between faces includes that of their potentials, and spectra wouldn't show it as it stands. Members can differ in their site and coverage, and their own records have the known errors."], "members": [{"member": "bare Al(111)", "note": "1s of C in HfCp(NMe2)3, bonded to H, 2 C and Hf; counted from free HfCp(NMe2)3's C bonded to H, 2 C and Hf; its own record has a doubt; its sort is unchecked against measurements. With a hole in every cell the work function is under 2 eV, so the species probably draws too many electrons.", "r²SCAN": -0.13, "RPBE": -0.22, "PBEsol": -0.17}, {"member": "bare Cu(111)", "note": "1s of C in HfCp(NMe2)3, bonded to H, 2 C and Hf; counted from free HfCp(NMe2)3's C bonded to H, 2 C and Hf; its own record has a doubt; its sort is unchecked against measurements", "r²SCAN": 0.29, "RPBE": 0.08, "PBEsol": 0.27}, {"member": "bare Mo(110)", "note": "1s of C in HfCp(NMe2)3, bonded to H and 2 C, and to 2 Mo of the surface; counted from free HfCp(NMe2)3's C bonded to H, 2 C and Hf; its own record has a doubt; its sort is unchecked against measurements", "r²SCAN": -1.19, "RPBE": -1.22, "PBEsol": -0.96}, {"member": "bare Ru(0001)", "note": "1s of C in HfCp(NMe2)3, bonded to H and 2 C, and to 2 Ru of the surface; counted from free HfCp(NMe2)3's C bonded to H, 2 C and Hf; its own record has a doubt; its sort is unchecked against measurements", "r²SCAN": -0.52, "RPBE": -0.6, "PBEsol": -0.32}, {"member": "bare Rh(111)", "note": "1s of C in HfCp(NMe2)3, bonded to H and 2 C, and to Rh of the surface; counted from free HfCp(NMe2)3's C bonded to H, 2 C and Hf; its own record has a doubt; its sort is unchecked against measurements", "r²SCAN": -0.76, "RPBE": -0.78}, {"member": "bare Pd(111)", "note": "1s of C in HfCp(NMe2)3, bonded to H, 2 C and Hf; counted from free HfCp(NMe2)3's C bonded to H, 2 C and Hf; its own record has a doubt; its sort is unchecked against measurements. With a hole in every cell the work function is under 2 eV, so the species probably draws too many electrons.", "r²SCAN": 0.47, "RPBE": 0.29, "PBEsol": 0.51}, {"member": "bare Ta(110)", "note": "1s of C in HfCp(NMe2)3, bonded to H and 2 C, and to 2 Ta of the surface; counted from free HfCp(NMe2)3's C bonded to H, 2 C and Hf; its own record has a doubt; its sort is unchecked against measurements", "r²SCAN": -1.02, "RPBE": -1.08, "PBEsol": -0.88}, {"member": "bare W(110)", "note": "1s of C in HfCp(NMe2)3, bonded to H and 2 C, and to 2 W of the surface; counted from free HfCp(NMe2)3's C bonded to H, 2 C and Hf; its own record has a doubt; its sort is unchecked against measurements", "r²SCAN": -0.86, "RPBE": -0.92, "PBEsol": -0.72}, {"member": "bare Ir(111)", "note": "1s of C in HfCp(NMe2)3, bonded to H and 2 C, and to Ir of the surface; counted from free HfCp(NMe2)3's C bonded to H, 2 C and Hf; its own record has a doubt; its sort is unchecked against measurements", "r²SCAN": -0.75, "RPBE": -0.77, "PBEsol": -0.52}, {"member": "bare Pt(111)", "note": "1s of C in HfCp(NMe2)3, bonded to H, 2 C and Hf; counted from free HfCp(NMe2)3's C bonded to H, 2 C and Hf; its own record has a doubt; its sort is unchecked against measurements. With a hole in every cell the work function is under 2 eV, so the species probably draws too many electrons.", "r²SCAN": 1.01, "RPBE": 0.78, "PBEsol": 0.99}], "agreement": {"margin": 0.1, "all methods": {"on_each_member's_sign": {"agree": 9, "disagree": 0, "too_close_to_tell": 1}, "on_each_pair's_order": {"agree": 42, "disagree": 0, "too_close_to_tell": 3}}, "RPBE against r²SCAN": {"on_each_member's_sign": {"agree": 9, "disagree": 0, "too_close_to_tell": 1}, "on_each_pair's_order": {"agree": 43, "disagree": 0, "too_close_to_tell": 2}, "mean_difference": -0.098, "mean_absolute_difference_as_percent_of_the_mean_size": 14.0, "mean_absolute_difference_in_changes_between_members_as_percent_of_their_mean_size": 10.7}, "PBEsol against r²SCAN": {"on_each_member's_sign": {"agree": 9, "disagree": 0}, "on_each_pair's_order": {"agree": 35, "disagree": 0, "too_close_to_tell": 1}, "mean_difference": 0.1, "mean_absolute_difference_as_percent_of_the_mean_size": 17.0, "mean_absolute_difference_in_changes_between_members_as_percent_of_their_mean_size": 14.6}}}, {"quantity": "shift from the substrate's own line, of a surface atom that the species has changed, in eV", "methods_and_checks": ["Plane-wave PAW DFT in VASP 6.6.1, as the difference of total energies with and without a core hole, corrected on a surface for the hole's periodic images. Each functional takes the same structure, which r²SCAN+rVV10 in our DFT code relaxed, mostly from a learned potential's proposal. Each element's binding energies are tied to one measured line, so the functionals' agreement on their size shows little, and it's their changes between members that test them. The runs have a frozen core, and on our test molecules r²SCAN's 2p shifts of Al, Si, P and S were on average 6 to 7% larger than all-electron PySCF's, by up to 0.6 eV, and some metals' were off by as large a share or more. A small shift whose initial- and final-state parts nearly cancel can be off by a larger one. A member with unlike atoms of an element gives the sort that its note names. Unless the quantity names an element, that atom can be of another element from one member to the next, as the one that binds comes first. Outside metals each face has its own zero, its vacuum level, so a change of binding energy between faces includes that of their potentials, and spectra wouldn't show it as it stands. Members can differ in their site and coverage, and their own records have the known errors."], "members": [{"member": "bare Al(111)", "note": "2p3/2 of surface Al bonded to 6 Al, and to N of the species; its sort is unchecked against measurements", "r²SCAN": 0.44, "RPBE": 0.47, "PBEsol": 0.47}, {"member": "bare Cu(111)", "note": "2p3/2 of surface Cu bonded to 9 Cu, and to N of the species; its sort is unchecked against measurements", "r²SCAN": -0.22, "RPBE": -0.23, "PBEsol": -0.24}, {"member": "bare Mo(110)", "note": "3d5/2 of surface Mo bonded to 10 Mo, and to 2 C and Hf of the species; its own record has a doubt; its sort is unchecked against measurements", "r²SCAN": 0.16, "RPBE": 0.11, "PBEsol": 0.11}, {"member": "bare Ru(0001)", "note": "3d5/2 of surface Ru bonded to 9 Ru, and to 2 C of the species; its own record has a doubt; its sort is unchecked against measurements", "r²SCAN": -0.3, "RPBE": -0.27, "PBEsol": -0.27}, {"member": "bare Rh(111)", "note": "3d5/2 of surface Rh bonded to 9 Rh, and to C of the species; its own record has a doubt; its sort is unchecked against measurements", "r²SCAN": -0.41, "RPBE": -0.41}, {"member": "bare Pd(111)", "note": "3d5/2 of surface Pd bonded to 9 Pd, and to N of the species; its own record has a doubt; its sort is unchecked against measurements", "r²SCAN": 0.35, "RPBE": 0.3, "PBEsol": 0.31}, {"member": "bare Ta(110)", "note": "4f7/2 of surface Ta bonded to 10 Ta, and to 3 C and Hf of the species; its own record has a doubt; its sort is unchecked against measurements", "r²SCAN": 1.0, "RPBE": 0.93, "PBEsol": 0.91}, {"member": "bare W(110)", "note": "4f7/2 of surface W bonded to 10 W, and to 2 C and Hf of the species; its own record has a doubt; its sort is unchecked against measurements", "r²SCAN": 0.21, "RPBE": 0.19, "PBEsol": 0.18}, {"member": "bare Ir(111)", "note": "4f7/2 of surface Ir bonded to 9 Ir, and to C of the species; its own record has a doubt; its sort is unchecked against measurements", "r²SCAN": -0.34, "RPBE": -0.32, "PBEsol": -0.32}, {"member": "bare Pt(111)", "note": "4f7/2 of surface Pt bonded to 9 Pt, and to N of the species; its sort is unchecked against measurements", "r²SCAN": 0.42, "RPBE": 0.35, "PBEsol": 0.35}], "agreement": {"margin": 0.1, "all methods": {"on_each_member's_sign": {"agree": 10, "disagree": 0}, "on_each_pair's_order": {"agree": 37, "disagree": 0, "too_close_to_tell": 8}}, "RPBE against r²SCAN": {"on_each_member's_sign": {"agree": 10, "disagree": 0}, "on_each_pair's_order": {"agree": 37, "disagree": 0, "too_close_to_tell": 8}, "mean_difference": -0.019, "mean_absolute_difference_as_percent_of_the_mean_size": 9.1, "mean_absolute_difference_in_changes_between_members_as_percent_of_their_mean_size": 9.0}, "PBEsol against r²SCAN": {"on_each_member's_sign": {"agree": 9, "disagree": 0}, "on_each_pair's_order": {"agree": 29, "disagree": 0, "too_close_to_tell": 7}, "mean_difference": -0.0244, "mean_absolute_difference_as_percent_of_the_mean_size": 11.0, "mean_absolute_difference_in_changes_between_members_as_percent_of_their_mean_size": 10.4}}}]}